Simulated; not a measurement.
{"subject": "A step of wet etching: the Si–N bond of Si(OH)₃–NHSi(OH)₃, attacked in water by H₃PO₄ with H₃O⁺, with 3 further water molecules", "context": "The cluster is a free molecule that stands for one site of silicon nitride, with no lattice to hold it. The etchant is met in hot phosphoric acid. Clusters and etchants are crossed systematically, so this needn't be a workable etch, and one step's rate isn't a film's etch rate.", "cluster_smiles": "O[Si](O)(O)[NH:2][Si:1](O)(O)O", "etchant_smiles": "[OH:3]P(O)(O)=O.[OH3+]", "numbered_atoms": "1 is the centre, 2 leaves it, and 3 or an atom like it attacks. Protons on N, O, S and halogens are free to move, so the names are of the starting forms.", "total_charge": 1, "method": {"search": "A learned potential (OrbMol-v2), with a correction for the solvent that we fitted to DFT, searched at random for the complexes, intermediates and saddles, with protons passing directly or by way of the other molecules. It kept only paths on which the named etchant breaks the named bond, though a water may bind the centre too, and which leave the cluster's other bonds whole. So an attack by another of the molecules, on another bond or on a capping group may be faster. Most of that search ran on a quicker network that we taught to copy the potential, which then refined the lowest. All structures are closed shells, so no path by way of radicals, or of the solid's own electrons and holes, was searched.", "structures_and_vibrations": "B3LYP-D4 in PySCF, in a C-PCM continuum of water with SMD's radii (but at least 2 Å for metals), then converged the lowest candidates, followed each saddle downhill to both its ends by relaxations in short steps, and gave the vibrations, by differences of its forces. Its basis is def2-SVP on H to F, and def2-TZVP on heavier atoms without the main groups' f functions, with diffuse functions on N, chalcogens and halogens. Every structure, vibration and energy here is from DFT or beyond. ", "energies": "Final energies are single points by PySCF, in the def2-TZVPD basis with density fitting, in SMD's continuum of water at 25 °C, with SMD18's radii for Br and I and at least 2 Å for each metal. Elements past Kr have def2's scalar-relativistic core potentials, and there is no other relativity, no spin–orbit coupling and no counterpoise correction. The second continuum is C-PCM, with 1.2 times the van der Waals radii (1.32 Å for H, and at least 2.4 Å for metals) and no surface tensions. The values in a vacuum are on the same structures. There most ions with two or more negative charges don't bind their last electrons, which only the basis holds in. CCSD(T) is a composite estimate of its basis limit in a vacuum, with ωB97M-V's solvation energy added: Hartree–Fock in quadruple zeta, MP2's correlation extrapolated from triple and quadruple zeta (both by PySCF), and Psi4's DLPNO-CCSD(T) less its local MP2 in triple zeta, with its normal cut-offs, but for a tight one on pairs and looser ones on triples. The bases are jun-cc-pV(n+d)Z for H, B to F and Al to Cl, cc-pwCVnZ for the d block, and aug-cc-pwCVnZ less its highest diffuse shell for the heavier p block, with core potentials from Cu on. The d block's outer cores and the heavier p block's d shells are correlated, and other cores are frozen. On 14 small reactions of ours, the local approximation was 0.014 eV (0.6% of their mean size) from canonical CCSD(T) on average, and at most 0.04 eV (3%), and bound every complex a little too weakly.", "charges_and_bond_orders": "Charges, Wiberg's bond orders (both in intrinsic atomic orbitals) and frontier levels are ωB97M-V's in SMD. Atoms are numbered by their lines in that point's own structure, and angles are in degrees.", "free_energies": "A free energy adds to each method's energy the zero-point and thermal terms of a rigid rotor and harmonic oscillator, with Grimme's free-rotor entropy for soft modes, at 1 mol/L. Each state is the lowest arrangement that was found for it, with no symmetry number or entropy of conformers, so values are for one bond. Changes of conformer and of hydrogen bonds, the moves of protons away from an intermediate's centre or within the reactants' and products' complexes, and a metal's uptake of water are all taken to be fast.", "barriers_and_rates": "The barrier is the largest rise in free energy along the path, from the separate reactants, their complex, or any intermediate that is reached before that rise's top. B3LYP-D4, with estimated thermal terms, judges which minima off the path are so reached. But where such a minimum seemed deep enough to raise the barrier, and its way in lay within about 30 kJ/mol of that top, ωB97M-V at 25 °C settles it for all methods. Every method's barrier is along the path that is lowest by ωB97M-V, which needn't be its own lowest. Rates are Eyring's, with no tunnelling or recrossing. The continuum is that of pure water at 25 °C at every temperature, which is a rough stand-in for a hot or concentrated bath, and its own entropy is counted in the energy. Bringing molecules together costs a gas's entropy here, so a barrier from the separate reactants probably grows too fast with temperature, by roughly 15 kJ/mol in 100 K, and these rates give no reliable activation energy."}, "known_errors": "These calculations missed their check against measurements, in every method. On 31 measured rates of molecules in water, ωB97M-V's barriers are 13 kJ/mol (17%) off on average, which is over a hundredfold in rate. It orders 49 of 53 clearly different pairs of molecules' rates rightly, but its differences are about as far off as the measured ones are large. Against 19 etch rates of Si, Ge and their compounds, each taken as one site's barrier, it's 27 kJ/mol (30%) off, and orders only 16 of 21 clear pairs rightly, so it doesn't predict selectivities. Its 22 activation energies are 30 kJ/mol (51%) too low on average. No molecule tested an oxidation, fluoride's attack on Si, or any bond of Si or Ge but Si–O, and nothing tested HfO₂, ZrO₂, a low-k film or any III–V compound but AlN. For Si–N bonds, ωB97M-V's barriers are 38 kJ/mol (40%) too low on average against six etch rates of silicon nitride, and they wrongly make it faster than silica in dilute HF. In our own tests, three new searches in place of the one, with an earlier and less thorough way of following them up, moved 102 barriers by 4 kJ/mol (6%) on average, 13 of them by over 10, and by at most 26. Converging and vibrating the structures again in a triple-zeta basis on every atom moved 21 smaller cases' barriers by 1.2 kJ/mol (1.4%) on average, and by at most 4. The forces leave out the grid's response. Adding it, on a finer grid, moved 34 structures' free energies by 0.3 kJ/mol on average (0.4% of a typical barrier), and by at most 3.", "separate_reactants": {"about": "The zero of every level is the cluster alone at 1 mol/L, and the etchant together with its waters at 1 mol/L, each in the continuum. That leaves out the coming together of H₃PO₄ and H₃O⁺ from a dilute bath, whose free energy is +10 kJ/mol by ωB97M-V at 1 mol/L, from three waters round each. The etchant's waters are arranged as in a further search, for forms with fewer hydrogen bonds, whose softer vibrations lower the free energy. ", "cluster": {"centre": "Si6", "centre's_charge": 1.92, "centre's_neighbours": [{"atoms": "Si6–N5", "group": "NH(Si), which leaves", "length_ang": 1.708, "bond_order": 0.77, "charge": -1.23, "hydrogen_bonds_accepted": 0}, {"atoms": "Si6–O7", "group": "OH", "length_ang": 1.647, "bond_order": 0.72, "charge": -0.89, "hydrogen_bonds_accepted": 1, "angle_from_the_leaving_atom": 103}, {"atoms": "Si6–O8", "group": "OH", "length_ang": 1.639, "bond_order": 0.75, "charge": -0.91, "hydrogen_bonds_accepted": 0, "angle_from_the_leaving_atom": 115}, {"atoms": "Si6–O9", "group": "OH", "length_ang": 1.639, "bond_order": 0.75, "charge": -0.91, "hydrogen_bonds_accepted": 0, "angle_from_the_leaving_atom": 114}], "highest_filled_eV": -10.229, "lowest_empty_eV": 0.48, "imaginary_modes_counted_as_real_per_cm": ["21i"]}, "etchant_with_its_waters": {"molecules": "H₄PO₄⁺ + 4 H₂O", "highest_filled_eV": -12.009, "imaginary_modes_counted_as_real_per_cm": ["22i"]}}, "mechanism": "associative: the centre takes a new group, and the bond breaks afterwards", "lowest_path_found": [{"point": "the reactants' complex", "molecules": "Si₂H₇NO₆ + H₃PO₄ + H₃O⁺ + 3 H₂O", "free_energy_at_25_C_kJ_per_mol": {"ωB97M-V": 21.2, "PBE0-D3(BJ)": 9.5, "r²SCAN-D4": 11.0, "LC-ωPBE-D3(BJ)": 24.0, "ωB97M-V in C-PCM": 27.4}, "energy_without_thermal_terms_by_ωB97M-V_kJ_per_mol": -82.9, "centre": "Si6", "centre's_charge": 1.91, "centre's_neighbours": [{"atoms": "Si6–N5", "group": "NH(Si), which leaves", "length_ang": 1.707, "bond_order": 0.78, "charge": -1.23, "hydrogen_bonds_accepted": 0}, {"atoms": "Si6–O7", "group": "OH", "length_ang": 1.642, "bond_order": 0.73, "charge": -0.89, "hydrogen_bonds_accepted": 1, "angle_from_the_leaving_atom": 112}, {"atoms": "Si6–O8", "group": "OH", "length_ang": 1.639, "bond_order": 0.76, "charge": -0.91, "hydrogen_bonds_accepted": 0, "angle_from_the_leaving_atom": 104}, {"atoms": "Si6–O9", "group": "OH", "length_ang": 1.647, "bond_order": 0.71, "charge": -0.88, "hydrogen_bonds_accepted": 1, "angle_from_the_leaving_atom": 113}]}, {"point": "saddle 1", "what": "Between the two ends of its descents, Si6–O14 forms.", "unstable_mode_per_cm": "59i", "that_mode_mostly_changes": ["Si6–O14"], "free_energy_at_25_C_kJ_per_mol": {"ωB97M-V": 57.7, "PBE0-D3(BJ)": 45.9, "r²SCAN-D4": 44.3, "LC-ωPBE-D3(BJ)": 59.1, "ωB97M-V in C-PCM": 64.7}, "energy_without_thermal_terms_by_ωB97M-V_kJ_per_mol": -52.9, "centre": "Si6", "centre's_charge": 1.91, "centre's_neighbours": [{"atoms": "Si6–N5", "group": "NH₂(Si), which leaves", "length_ang": 1.84, "bond_order": 0.56, "charge": -0.97, "hydrogen_bonds_accepted": 0}, {"atoms": "Si6–O7", "group": "OH", "length_ang": 1.618, "bond_order": 0.8, "charge": -0.89, "hydrogen_bonds_accepted": 0, "angle_from_the_leaving_atom": 102}, {"atoms": "Si6–O8", "group": "OH", "length_ang": 1.633, "bond_order": 0.75, "charge": -0.88, "hydrogen_bonds_accepted": 1, "angle_from_the_leaving_atom": 101}, {"atoms": "Si6–O9", "group": "OH", "length_ang": 1.616, "bond_order": 0.79, "charge": -0.9, "hydrogen_bonds_accepted": 1, "angle_from_the_leaving_atom": 100}, {"atoms": "Si6–O14", "group": "O(P)", "length_ang": 2.766, "bond_order": 0.08, "charge": -1.06, "hydrogen_bonds_accepted": 0, "angle_from_the_leaving_atom": 169}]}, {"point": "intermediate 1", "what": "an adduct", "molecules": "Si₂H₁₀PNO₁₀ + H₃O⁺ + 3 H₂O", "free_energy_at_25_C_kJ_per_mol": {"ωB97M-V": 9.0, "PBE0-D3(BJ)": 2.8, "r²SCAN-D4": 1.7, "LC-ωPBE-D3(BJ)": 9.2, "ωB97M-V in C-PCM": 9.9}, "energy_without_thermal_terms_by_ωB97M-V_kJ_per_mol": -101.7, "centre": "Si6", "centre's_charge": 1.86, "centre's_neighbours": [{"atoms": "Si6–N5", "group": "NH₂(Si), which leaves", "length_ang": 2.021, "bond_order": 0.39, "charge": -0.97, "hydrogen_bonds_accepted": 0}, {"atoms": "Si6–O7", "group": "OH", "length_ang": 1.671, "bond_order": 0.69, "charge": -0.89, "hydrogen_bonds_accepted": 1, "angle_from_the_leaving_atom": 86}, {"atoms": "Si6–O8", "group": "OH", "length_ang": 1.655, "bond_order": 0.73, "charge": -0.91, "hydrogen_bonds_accepted": 0, "angle_from_the_leaving_atom": 86}, {"atoms": "Si6–O9", "group": "OH", "length_ang": 1.658, "bond_order": 0.72, "charge": -0.9, "hydrogen_bonds_accepted": 1, "angle_from_the_leaving_atom": 87}, {"atoms": "Si6–O14", "group": "O(P)", "length_ang": 1.795, "bond_order": 0.51, "charge": -0.97, "hydrogen_bonds_accepted": 0, "angle_from_the_leaving_atom": 178}]}, {"point": "saddle 2", "what": "Between the two ends of its descents, Si6–N5 breaks.", "unstable_mode_per_cm": "122i", "that_mode_mostly_changes": ["N5–Si6"], "free_energy_at_25_C_kJ_per_mol": {"ωB97M-V": 24.2, "PBE0-D3(BJ)": 18.8, "r²SCAN-D4": 15.5, "LC-ωPBE-D3(BJ)": 29.7, "ωB97M-V in C-PCM": 26.0}, "energy_without_thermal_terms_by_ωB97M-V_kJ_per_mol": -88.3, "centre": "Si6", "centre's_charge": 1.9, "centre's_neighbours": [{"atoms": "Si6–N5", "group": "NH₂(Si), which leaves", "length_ang": 2.477, "bond_order": 0.19, "charge": -1.01, "hydrogen_bonds_accepted": 0}, {"atoms": "Si6–O7", "group": "OH", "length_ang": 1.65, "bond_order": 0.72, "charge": -0.88, "hydrogen_bonds_accepted": 1, "angle_from_the_leaving_atom": 80}, {"atoms": "Si6–O8", "group": "OH", "length_ang": 1.628, "bond_order": 0.78, "charge": -0.89, "hydrogen_bonds_accepted": 0, "angle_from_the_leaving_atom": 86}, {"atoms": "Si6–O9", "group": "OH", "length_ang": 1.644, "bond_order": 0.73, "charge": -0.89, "hydrogen_bonds_accepted": 1, "angle_from_the_leaving_atom": 79}, {"atoms": "Si6–O14", "group": "O(P)", "length_ang": 1.719, "bond_order": 0.58, "charge": -0.97, "hydrogen_bonds_accepted": 0, "angle_from_the_leaving_atom": 177}]}, {"point": "the products' complex", "molecules": "SiH₅PO₇ + SiH₆NO₃⁺ + 4 H₂O", "free_energy_at_25_C_kJ_per_mol": {"ωB97M-V": -46.2, "PBE0-D3(BJ)": -55.0, "r²SCAN-D4": -58.4, "LC-ωPBE-D3(BJ)": -45.2, "ωB97M-V in C-PCM": -46.1}, "energy_without_thermal_terms_by_ωB97M-V_kJ_per_mol": -146.5, "centre": "Si6", "centre's_charge": 1.96, "centre's_neighbours": [{"atoms": "Si6–N5", "group": "NH₃(Si), which leaves", "length_ang": 4.988, "bond_order": 0, "charge": -0.81, "hydrogen_bonds_accepted": 0}, {"atoms": "Si6–O7", "group": "OH", "length_ang": 1.615, "bond_order": 0.81, "charge": -0.93, "hydrogen_bonds_accepted": 0}, {"atoms": "Si6–O8", "group": "OH", "length_ang": 1.632, "bond_order": 0.75, "charge": -0.88, "hydrogen_bonds_accepted": 1}, {"atoms": "Si6–O9", "group": "OH", "length_ang": 1.63, "bond_order": 0.75, "charge": -0.89, "hydrogen_bonds_accepted": 1}, {"atoms": "Si6–O12", "group": "O(P)", "length_ang": 1.648, "bond_order": 0.66, "charge": -0.98, "hydrogen_bonds_accepted": 0}]}], "barrier": {"at_25_C_kJ_per_mol": {"ωB97M-V": 57.7, "PBE0-D3(BJ)": 45.9, "r²SCAN-D4": 44.3, "LC-ωPBE-D3(BJ)": 59.1, "ωB97M-V in C-PCM": 64.7}, "range_over_the_methods_kJ_per_mol": 20.4, "that_range_as_percent_of_ωB97M-V's_barrier": 35, "by_ωB97M-V_it_runs": "from the separate reactants to saddle 1", "its_parts_by_ωB97M-V_kJ_per_mol": {"energy_in_a_vacuum": -64.6, "the_continuum": 11.7, "zero_point_energy": 33.7, "thermal_enthalpy": -13.9, "minus_T_times_entropy": 90.8}, "the_same_rise_by_the_structures'_B3LYP-D4_kJ_per_mol": 35.9}, "rates": [{"celsius": 25, "barrier_by_ωB97M-V_kJ_per_mol": 57.7, "log10_of_the_rate_per_second_with_1_mol_per_L_of_etchant_with_its_parts_together": {"ωB97M-V": 2.7, "PBE0-D3(BJ)": 4.7, "r²SCAN-D4": 5.0, "LC-ωPBE-D3(BJ)": 2.4, "ωB97M-V in C-PCM": 1.5}}, {"celsius": 80, "barrier_by_ωB97M-V_kJ_per_mol": 73.3, "log10_of_the_rate_per_second_with_1_mol_per_L_of_etchant_with_its_parts_together": {"ωB97M-V": 2.0, "PBE0-D3(BJ)": 3.8, "r²SCAN-D4": 4.0, "LC-ωPBE-D3(BJ)": 1.8, "ωB97M-V in C-PCM": 1.0}}, {"celsius": 160, "barrier_by_ωB97M-V_kJ_per_mol": 96.1, "log10_of_the_rate_per_second_with_1_mol_per_L_of_etchant_with_its_parts_together": {"ωB97M-V": 1.4, "PBE0-D3(BJ)": 2.8, "r²SCAN-D4": 3.0, "LC-ωPBE-D3(BJ)": 1.2, "ωB97M-V in C-PCM": 0.5}}], "net_reaction": {"about": "That bond's reaction with the neutral reagent, between separate molecules in the continuum with no explicit water, each at 1 mol/L but for water, which is pure. Against eight measured equilibria, ωB97M-V's net reactions are 28 kJ/mol (109%) too favourable for the four in which HF replaces a borate's OH, and 6 (47%) off on average for the rest.", "smiles": "O=P(O)(O)O + O[Si](O)(O)N[Si](O)(O)O >> N[Si](O)(O)O + O=P(O)(O)O[Si](O)(O)O", "free_energy_at_25_C_kJ_per_mol": {"ωB97M-V": -34.0, "PBE0-D3(BJ)": -30.3, "r²SCAN-D4": -34.2, "LC-ωPBE-D3(BJ)": -32.1, "CCSD(T)": -34.5, "ωB97M-V in C-PCM": -38.4}, "energy_without_thermal_terms_by_ωB97M-V_kJ_per_mol": -31.4}, "starts_in_the_search": 10100, "series": ["Si(OH)₃ bound to N, in which what changes is the group that leaves", "M(OH)₃–NHM(OH)₃, in which what changes is the element M", "Si(OH)₃–NHSi(OH)₃ with each etchant"], "structures_ang": {"the separate cluster": ["O -0.896 0.297 1.940", "Si 0.588 0.713 1.385", "O 0.859 2.322 1.573", "O 1.784 0.120 2.341", "N 0.717 0.187 -0.244", "Si -0.351 -0.601 -1.319", "O -1.670 -0.917 -0.385", "O -0.733 0.260 -2.660", "O 0.286 -1.947 -2.003", "H -1.456 -0.188 1.298", "H 0.291 2.936 1.086", "H 1.889 -0.842 2.390", "H 1.627 0.395 -0.664", "H -2.486 -1.257 -0.782", "H -1.093 1.152 -2.542", "H 0.642 -2.630 -1.414"], "the reactants' complex": ["O 1.121 1.830 1.207", "Si -0.489 2.010 1.551", "O -1.134 2.736 0.241", "O -0.775 2.981 2.837", "N -1.135 0.484 1.983", "Si -0.784 -1.129 1.551", "O 0.831 -1.413 1.470", "O -1.544 -2.028 2.691", "O -1.366 -1.530 0.063", "O -0.986 -0.627 -3.473", "P -1.605 0.579 -2.700", "O -2.584 0.043 -1.603", "O -2.515 1.329 -3.740", "O -0.596 1.548 -2.175", "O 1.766 1.159 -1.225", "O 0.046 -2.481 -2.010", "O 2.188 -1.345 -0.868", "O 2.453 0.194 2.930", "H 1.681 1.331 1.854", "H -0.982 2.339 -0.649", "H -0.698 3.940 2.726", "H -1.987 0.562 2.545", "H 1.429 -0.951 2.109", "H -1.673 -2.975 2.535", "H -0.820 -2.022 -0.604", "H 0.963 -2.225 -1.739", "H -2.158 -0.545 -0.894", "H -3.213 0.796 -4.162", "H 0.870 1.255 -1.701", "H 1.983 0.159 -1.153", "H 1.589 1.468 -0.273", "H 0.079 -3.394 -2.335", "H -0.569 -1.380 -2.924", "H 1.789 -1.445 0.035", "H 3.107 -1.653 -0.810", "H 2.307 0.328 3.881", "H 3.410 0.071 2.826"], "saddle 1": ["O -1.384 -1.306 2.570", "Si -0.700 -2.486 1.731", "O -0.929 -3.916 2.441", "O 0.878 -2.334 1.386", "N -1.511 -2.547 0.066", "Si -1.045 -1.345 -1.246", "O -1.577 -2.089 -2.581", "O -1.901 -0.033 -0.787", "O 0.558 -1.306 -1.045", "O 1.284 1.999 -4.093", "P 0.707 1.582 -2.667", "O 1.758 0.824 -1.863", "O 0.437 2.991 -1.985", "O -0.553 0.808 -2.912", "O 2.565 -0.230 2.250", "O 0.233 2.967 0.706", "O -1.598 1.183 1.643", "O 2.422 1.615 0.473", "H -1.417 -0.348 2.286", "H -1.354 -3.496 -0.314", "H 1.063 -1.999 0.472", "H -2.535 -2.506 0.199", "H -1.481 -1.650 -3.440", "H -1.772 0.687 -1.445", "H 1.106 -0.520 -1.373", "H 2.132 2.476 -4.067", "H 2.219 1.252 -0.467", "H 0.299 2.979 -0.997", "H -1.720 -4.092 2.974", "H 2.304 0.129 3.113", "H 1.960 -0.986 2.089", "H -0.464 2.392 1.117", "H 0.194 3.827 1.153", "H -1.858 0.846 0.754", "H -2.395 1.597 2.012", "H 2.458 0.847 1.156", "H 1.614 2.189 0.692"], "intermediate 1": ["O -0.830 -0.436 2.845", "Si -0.738 -1.969 2.312", "O -1.032 -3.006 3.524", "O 0.691 -2.415 1.661", "N -1.889 -2.077 0.948", "Si -1.490 -0.936 -0.672", "O -0.061 -1.794 -0.794", "O -2.883 -1.564 -1.306", "O -1.541 0.366 0.353", "O -0.102 0.391 -4.410", "P 0.041 0.642 -2.855", "O 1.317 0.067 -2.310", "O -0.056 2.198 -2.811", "O -1.191 0.052 -2.140", "O -0.867 2.904 -0.477", "O 1.494 3.043 0.861", "O 2.894 -0.719 1.666", "O 2.598 0.930 -0.246", "H -1.049 0.183 2.108", "H -1.971 -3.045 0.613", "H 0.655 -2.324 0.670", "H -2.838 -1.825 1.250", "H 0.617 -1.380 -1.369", "H -3.096 -1.257 -2.200", "H -1.368 1.267 -0.007", "H 0.127 -0.510 -4.700", "H 2.153 1.742 0.155", "H -0.391 2.564 -1.919", "H -1.704 -2.799 4.191", "H -1.468 3.657 -0.360", "H -0.063 3.086 0.069", "H 1.424 2.936 1.825", "H 2.026 3.846 0.731", "H 2.154 -1.361 1.760", "H 3.697 -1.256 1.572", "H 2.052 0.585 -1.035", "H 2.689 0.213 0.496"], "saddle 2": ["O -0.814 0.140 2.396", "Si -0.701 -1.493 2.302", "O -0.867 -2.015 3.837", "O 0.721 -2.064 1.710", "N -1.899 -1.960 1.122", "Si -1.470 -0.756 -1.000", "O -0.018 -1.510 -0.783", "O -2.685 -1.649 -1.613", "O -1.889 0.493 -0.017", "O 0.128 0.643 -4.577", "P 0.172 0.797 -3.011", "O 1.404 0.211 -2.392", "O 0.023 2.338 -2.866", "O -1.109 0.123 -2.432", "O -0.872 2.955 -0.531", "O 0.892 2.163 1.399", "O 3.232 -0.916 1.373", "O 2.564 0.986 -0.183", "H -1.305 0.482 1.605", "H -1.891 -2.960 0.900", "H 0.681 -2.028 0.721", "H -2.859 -1.714 1.376", "H 0.704 -1.133 -1.333", "H -3.166 -2.265 -1.044", "H -1.663 1.410 -0.311", "H 0.382 -0.235 -4.914", "H 1.895 1.483 0.404", "H -0.299 2.659 -1.952", "H -0.624 -2.927 4.059", "H -1.339 3.793 -0.392", "H -0.218 2.854 0.205", "H 0.431 1.466 1.919", "H 1.319 2.748 2.045", "H 2.394 -1.355 1.644", "H 3.783 -1.619 0.995", "H 2.103 0.689 -1.034", "H 2.859 0.164 0.371"], "the products' complex": ["O 1.620 -1.976 1.073", "Si 0.474 -1.975 2.195", "O 0.891 -3.100 3.279", "O 0.032 -0.535 2.780", "N -1.079 -2.537 1.409", "Si 1.181 1.435 -0.590", "O 1.048 2.256 -1.974", "O 2.264 2.079 0.448", "O 1.569 -0.128 -0.836", "O -2.003 0.961 1.910", "P -1.740 1.142 0.376", "O -0.220 1.548 0.272", "O -1.849 -0.295 -0.238", "O -2.627 2.155 -0.236", "O -1.649 -0.346 -2.737", "O 0.931 -1.276 -3.146", "O 1.738 1.356 3.125", "O -1.511 2.436 -2.817", "H 1.628 -1.293 0.347", "H 0.419 -3.188 4.122", "H 0.732 0.192 2.953", "H -1.429 -1.832 0.724", "H 0.142 2.400 -2.359", "H 3.211 2.055 0.241", "H 1.358 -0.568 -1.708", "H -1.321 0.387 2.362", "H 1.043 -2.240 -3.179", "H -1.842 -2.684 2.086", "H -0.965 -3.426 0.902", "H -1.773 -0.356 -1.292", "H -1.621 0.612 -2.961", "H -0.755 -0.694 -2.961", "H 1.407 -0.933 -3.921", "H 2.020 1.651 2.231", "H 2.550 1.074 3.573", "H -2.048 2.550 -2.000", "H -1.827 3.094 -3.454"]}, "run_times": ["search by a learned potential (OrbMol-v2) plus a model of solvation (37 atoms): 1,138 s on 32 vCPUs (Intel Xeon).", "convergence of saddles, with the descents to their ends, by B3LYP-D4 in C-PCM water, in PySCF, 2 runs (37 atoms): 1,050 to 1,637 s each on 16 vCPUs (AMD EPYC).", "relaxation of the lowest candidates by B3LYP-D4 in C-PCM water, in PySCF, 4 runs (37 atoms): 596 to 1,119 s each on 16 vCPUs (AMD EPYC, Intel Xeon).", "vibrations by B3LYP-D4 in C-PCM water, in PySCF, 12 runs (37 atoms): 891 to 1,749 s each on 32 vCPUs (AMD EPYC, Intel Xeon).", "def2-TZVPD single points in PySCF, in four functionals in SMD water, and in ωB97M-V also in C-PCM and a vacuum, 6 runs (37 atoms): 782 to 1,018 s each on 16 vCPUs (AMD EPYC, Intel Xeon).", "search by a learned potential (OrbMol-v2) plus a model of solvation, 4 runs (14 to 21 atoms): 177 to 1,065 s each on 16 vCPUs (AMD EPYC, Intel Xeon).", "relaxation of the lowest candidates by B3LYP-D4 in C-PCM water, in PySCF, 4 runs (14 to 21 atoms): 169 to 338 s each on 8 vCPUs (AMD EPYC, Intel Xeon).", "vibrations by B3LYP-D4 in C-PCM water, in PySCF, 4 runs (14 to 21 atoms): 183 to 357 s each on 16 vCPUs (AMD EPYC, Intel Xeon).", "def2-TZVPD single points in PySCF, in four functionals in SMD water, and in ωB97M-V also in C-PCM and a vacuum, 6 runs (8 to 21 atoms): 85 to 501 s each on 4 vCPUs (AMD EPYC, Intel Xeon).", "search by a learned potential (OrbMol-v2) plus a model of solvation, 2 runs (8 to 10 atoms): 161 to 237 s each on 4 vCPUs (AMD EPYC).", "relaxation of the lowest candidates by B3LYP-D4 in C-PCM water, in PySCF, 2 runs (8 to 10 atoms): 66 to 100 s each on 4 vCPUs (AMD EPYC).", "vibrations by B3LYP-D4 in C-PCM water, in PySCF, 2 runs (8 to 10 atoms): 79 to 106 s each on 4 vCPUs (AMD EPYC)."]}